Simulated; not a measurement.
{"formula": "RbCaSnCl5", "space_group": "C2/c", "property": "electric field gradients and quadrupole couplings", "method": {"name": "r²SCAN+rVV10", "program": "dft", "known_error": "In our tests on 74 crystals, 83 quadrupole couplings of various elements lay typically 10% from the measured ones, and within 25% four times in five, though small ones can be far off."}, "notes": ["The gradients are for atoms at rest. Vzz is the tensor's principal value of largest size. A coupling is the size of eQVzz/h, for the isotope's tabulated quadrupole moment Q (Stone, IAEA, INDC(NDS)-0833, 2021). A site's number counts its element's sites in the structure's order.", "Spin–orbit coupling is left out, which can move the gradients at and beside Sn. In our tests it moved some heavy elements' by next to nothing, and Bi's in Bi₂Se₃ by over half.", "The remaining notes are on the crystal's structure and ground state.", "The gap of a halide in r²SCAN+rVV10 is typically 25 to 35% too narrow, by our tests."], "caution": "Some of these results are doubtful; see the notes after them.", "values": {"sites": {"Rb": {"Vzz_1e21_V_per_m2": 3.3, "asymmetry": 0.58, "isotope": "87Rb", "quadrupole_coupling_size_MHz": 10.6, "highest_NQR_line_MHz": 5.61}, "Ca": {"Vzz_1e21_V_per_m2": 1.64, "asymmetry": 0.83, "isotope": "43Ca", "quadrupole_coupling_size_MHz": 1.62, "highest_NQR_line_MHz": 0.321}, "Sn": {"Vzz_1e21_V_per_m2": 5.72, "asymmetry": 0.79}, "Cl1": {"Vzz_1e21_V_per_m2": 4.68, "asymmetry": 0.94, "Vzz_axis": "at 12° to its shortest bond (to Ca)", "isotope": "35Cl", "quadrupole_coupling_size_MHz": 9.25, "highest_NQR_line_MHz": 5.26}, "Cl2": {"Vzz_1e21_V_per_m2": 9.29, "asymmetry": 0.11, "Vzz_axis": "towards a neighbouring Sn", "isotope": "35Cl", "quadrupole_coupling_size_MHz": 18.3, "highest_NQR_line_MHz": 9.19}, "Cl3": {"Vzz_1e21_V_per_m2": 3.2, "asymmetry": 0.65, "Vzz_axis": "towards a neighbouring Sn", "isotope": "35Cl", "quadrupole_coupling_size_MHz": 6.31, "highest_NQR_line_MHz": 3.37}}}, "structure": {"cell": {"a": 9.984, "b": 11.312, "c": 10.066, "beta": 114.13}, "sites": [["Rb", "4e", 0, 0.0841, 0.25], ["Ca", "4c", 0.25, 0.25, 0], ["Sn", "4e", 0, 0.5002, 0.25], ["Cl", "4e", 0, 0.7894, 0.25], ["Cl", "8f", 0.0391, 0.3353, 0.0878], ["Cl", "8f", 0.2033, 0.0263, 0.0724]], "relaxed_in": "r²SCAN+rVV10", "starting_structure": "a calculated one from the Alexandria database"}, "ground_state": {"method": "r²SCAN+rVV10", "program": "dft", "energy_above_hull_meV_per_atom": 80, "magnetic_order": "none"}, "notes_on_the_results": {"notes": ["By Löwdin's projections, Cl1's p orbital along the axis of Vzz holds 1.82 electrons, and the two across it 1.89 each on average; Cl2's p orbital along the axis of Vzz holds 1.70 electrons, and the two across it 1.91 each on average; Cl3's p orbital along the axis of Vzz holds 1.79 electrons, and the two across it 1.89 each on average. These counts move charge from anions to cations, so they compare only between sites with like neighbours, and to about 0.03 electron. In our tests such counts followed large changes of a gradient, but not always those of about 10%.", "Where the asymmetry is near 1, Vzz's sign and axis say little."]}, "run_times": {"this_property": ["r²SCAN+rVV10 single point with electric field gradients (16 atoms, 96 k-points): 26 s on 16 vCPUs (Intel Xeon).", "r²SCAN+rVV10 single point (16 atoms, 96 k-points): 9 s on 16 vCPUs (AMD EPYC).", "Together these used 9.3 vCPU-minutes."]}}